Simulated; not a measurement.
{"formula": "TaMn2", "space_group": "Cmcm", "property": "relaxed structure and ground state", "method": {"name": "r²SCANh", "program": "dft", "in_general": "The crystal is relaxed with density functional theory in a plane-wave PAW code, using r²SCANh, a hybrid of r²SCAN with a tenth of exact exchange, with spin. DFT starts from a learned potential's guess (PET-MAD or PET-OMat) where that lies near the starting structure, and from the starting structure too where the guess goes far. A few collinear magnetic orders are tried wherever a moment survives, and the relaxation keeps the starting symmetry unless such an order lowers it. All this is at 0 K, for perfectly ordered crystals, without zero-point energy, spin–orbit coupling, a Hubbard U or long-range dispersion forces. Here r²SCAN relaxes each crystal first and searches its magnetic orders. r²SCANh then relaxes it again on a coarser k-mesh, and its energy is corrected to the usual mesh by the change that r²SCAN shows between the two. That leaves an error of about 2 meV per atom in an insulator, and up to 20 in a metal. Where both functionals give a crystal no moments and a gap of over 0.15 eV, and r²SCAN shows that the coarser mesh displaces its structure, that is corrected in the same way.", "caveats": ["In a magnetic alloy or element, r²SCANh has several states of the d orbitals, and one of lower symmetry may lie below this one. In our tests in HSE06 one did in four of eight such metals, by 0.04 to 0.21 eV per atom. Opposed spins can themselves lower the symmetry and reach such a state, so the difference between the two orders may be off by as much."]}, "notes": ["In a magnetic alloy or element, r²SCANh has several states of the d orbitals, and one of lower symmetry may lie below this one. In our tests in HSE06 one did in four of eight such metals, by 0.04 to 0.21 eV per atom. Opposed spins can themselves lower the symmetry and reach such a state, so the difference between the two orders may be off by as much.", "r²SCANh began from r²SCAN's result, and ran on a coarser k-mesh. Its energy is corrected to the usual mesh by the change that r²SCAN shows between the two, which in a metal leaves it uncertain by 5 to 20 meV per atom."], "values": {"volume_Å3_per_atom": 15.35, "density_g_per_cm3": 10.49, "formation_energy_eV_per_atom": 0.064, "band_gap_eV": 0.0, "magnetic_order": "antiferromagnetic", "net_spin_moment_μB_per_formula_unit": 0.0, "largest_atomic_spin_moment_μB": 3.56}, "structure": {"cell": {"a": 5.176, "b": 8.745, "c": 8.137}, "sites": [["Ta", "8f", 0, 0.3449, 0.0706], ["Mn", "4a", 0, 0, 0], ["Mn", "4c", 0, 0.8276, 0.25], ["Mn", "8g", 0.2459, 0.5904, 0.25]], "relaxed_in": "r²SCANh", "starting_structure": "a calculated one from the Materials Project", "before_relaxation": {"space_group": "P6_3/mmc", "cell": {"a": 4.952, "c": 7.869}, "sites": [["Ta", "4f", "1/3", "2/3", 0.0603], ["Mn", "2a", 0, 0, 0], ["Mn", "6h", 0.8301, 0.6602, 0.25]]}}, "notes_on_the_results": {"notes": ["Relaxed TaMn₂: space group Cmcm, 12 atoms in the primitive cell, 15.35 Å³ per atom, 10.49 g/cm³", "The crystal began in space group P6_3/mmc with 12 atoms in the primitive cell, and lost some of that symmetry.", "Neighbours: Ta has 12 Mn at 2.89 to 3.07 Å and 4 Ta (1 at 2.92, 1 at 2.95 and 2 at 3.28 Å). Mn1 has 6 Mn (2 at 2.53 and 4 at 2.55 Å) and 6 Ta (4 at 2.98 and 2 at 3.07 Å) [icosahedron]. Mn2 has 6 Mn (2 at 2.43, 2 at 2.53 and 2 at 2.65 Å) and 6 Ta (4 at 2.98 and 2 at 3.01 Å) [icosahedron]. Mn3 has 6 Mn at 2.43 to 2.65 Å and 6 Ta (2 at 2.89, 2 at 2.96 and 2 at 2.97 Å) [icosahedron].", "Formation energy: 0.064 eV per atom, from bcc Ta (space group Im-3m) and antiferromagnetic δ-Mn (space group Im-3m, not its usual form).", "Magnetism: antiferromagnetic, with no net moment. Spins are opposed in all of the Mn2–Mn3 pairs at 2.43 Å and in all of the Mn1–Mn2 pairs at 2.53 Å. The moments within atomic spheres, whose radii are about 0.4 of each atom's shortest bond and so grow with it, are Ta ±0.07, Mn1 ±3.56, Mn2 ±3.51, Mn3 ±3.50 μB. r²SCAN searched the magnetic orders from 40 collinear starts, and its best whose large Mn spins aren't parallel was then relaxed in r²SCANh too. In r²SCANh that lies 311 meV per Mn below the state whose large Mn spins are parallel, give or take 30 on these k-meshes. In r²SCAN itself, the best order with opposed spins lies 90 meV per Mn below parallel spins.", "r²SCAN had relaxed the crystal to 14.25 Å³ per atom.", "Band gap (r²SCANh): none, so it is a metal."]}, "run_times": {"this_calculation": ["r²SCAN single point, 6 runs (12 atoms, spin-polarised): from 16 s (75 k-points) to 36 s (240 k-points, light settings) on 4 vCPUs (AMD EPYC), summing to 2.5 min.", "r²SCAN single point (12 atoms, 245 k-points, spin-polarised, light settings): 1.8 min on 16 vCPUs (Intel Xeon).", "r²SCAN relaxation, 7 runs (spin-polarised): from 15 s (12 atoms, 320 k-points, 8 steps) to 1.8 min (12 atoms, 320 k-points, 10 steps) on 16 vCPUs, summing to 5.0 min.", "r²SCAN single point, 22 runs (12 atoms): from 5 s (245 k-points, light settings) to 32 s (245 k-points, spin-polarised, light settings) on 4 vCPUs (AMD EPYC), summing to 6.7 min.", "r²SCAN single point, 25 runs (spin-polarised): from 9 s (12 atoms, 700 k-points) to 56 s (24 atoms, 250 k-points) on 16 vCPUs, summing to 11 min.", "r²SCANh single point, 2 runs (24 atoms, 54 k-points, spin-polarised): 9.8 to 11 min each on 32 vCPUs (AMD EPYC).", "r²SCANh single point, 2 runs (12 atoms, 108 k-points, spin-polarised): 4.9 to 5.4 min each on 16 vCPUs (Intel Xeon).", "r²SCANh relaxation (24 atoms, 54 k-points, spin-polarised, 5 steps): 39 min on 32 vCPUs (AMD EPYC).", "r²SCANh relaxation (12 atoms, 108 k-points, spin-polarised, 7 steps): 20 min on 16 vCPUs (Intel Xeon).", "Together these used 46 vCPU-hours."]}}